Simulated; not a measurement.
{"formula": "Ti4SnSiN2", "space_group": "P-6m2", "property": "relaxed structure and formation energy", "method": {"name": "r²SCAN", "program": "dft", "known_error": "On compounds other than oxides and halides in our tests, it missed measured formation enthalpies by 0.06 eV per atom and volumes by 1.6% on average. Its competing phases and elements may have used any of our builds. Put on one zero, their energies agreed within 0.13 meV per atom in nine of ten, but about one magnetic run in fifty ended in another state."}, "notes": ["A learned potential took the relaxation's first steps, and DFT finished it. No distortion of lower symmetry was looked for, except any that an order of spins or orbitals brings, so the crystal may be unstable against one.", "The values with spin–orbit coupling rest on a further run, with no atom moved. All the others leave it out.", "The hull is built from a list of measured and predicted phases of these elements, in the same method. Most of those were relaxed by a learned potential and then loosely by DFT, which in a few left the potential's cell as it was.", "In our tests the cohesive energies of 22 transition metals missed by 0.4 eV per atom on average, and a compound carries its elements' errors in proportion.", "The states at the Fermi level are averaged over about 0.1 eV.", "A label such as Ti1 counts that element's sites, in the structure's order.", "Our list of phases has no other structure of this formula, so none was compared."], "values": {"formation_energy_eV_per_atom": -1.219, "energy_above_hull_meV_per_atom": 77, "cohesive_energy_eV_per_atom": 5.75, "band_gap_eV": 0.0, "states_at_fermi_level_per_eV_per_atom": 0.52, "unenhanced_sommerfeld_coefficient_mJ_per_K2_per_mol_of_atoms": 1.23, "density_g_per_cm3": 5.73, "volume_Å3_per_atom": 13.28, "magnetic_order": "none", "formation_energy_with_spin_orbit_eV_per_atom": -1.219, "band_gap_with_spin_orbit_eV": 0.0, "states_at_fermi_level_with_spin_orbit_per_eV_per_atom": 0.52, "dimensions_of_bonding": 3, "is_polar": false, "nearest_neighbours_Å": {"Ti–N": 2.09, "Ti–Si": 2.66, "Ti–Sn": 2.91}, "neighbours": {"Ti1": "3 N at 2.11 Å, 3 Si at 2.66 Å and 9 Ti (3 at 2.89 and 6 at 3.05 Å)", "Ti2": "3 N at 2.09 Å, 9 Ti (3 at 2.89 and 6 at 3.05 Å) and 3 Sn at 2.91 Å", "Sn": "6 Ti at 2.91 Å and 6 Sn at 3.05 Å [anticuboctahedron]", "Si": "6 Ti at 2.66 Å", "N": "6 Ti (3 at 2.09 and 3 at 2.11 Å) [NTi₆ octahedron, angles 87 to 93°]"}, "shortest_distances_of_other_pairs_Å": {"Si–Si": 3.05}, "lowest_mixture_of_other_formulas": [{"formula": "Ti3SiN", "space_group": "Cmcm", "share_of_atoms": 0.391, "formation_energy_eV_per_atom": -1.291, "structure_is_from": "Alexandria"}, {"formula": "Ti6N5", "space_group": "C2/m", "share_of_atoms": 0.344, "formation_energy_eV_per_atom": -1.854, "structure_is_from": "Alexandria"}, {"formula": "Ti5Si3N", "space_group": "P6_3/mcm", "share_of_atoms": 0.141, "formation_energy_eV_per_atom": -1.096, "structure_is_by_analogy": true}, {"formula": "Sn", "share_of_atoms": 0.125}], "energy_above_that_mixture_meV_per_atom": 77}, "structure": {"cell": {"a": 3.046, "c": 13.217}, "sites": [["Ti", "2g", 0, 0, 0.3492], ["Ti", "2h", "1/3", "2/3", 0.1755], ["Sn", "1a", 0, 0, 0], ["Si", "1d", "1/3", "2/3", 0.5], ["N", "2i", "2/3", "1/3", 0.2616]], "relaxed_in": "r²SCAN", "before_relaxation": {"source": "a calculated one from the Open Quantum Materials Database", "space_group": "P-6m2", "cell": {"a": 3.054, "c": 13.242}, "sites": [["Ti", "2g", 0, 0, 0.3491], ["Ti", "2h", "1/3", "2/3", 0.1755], ["Sn", "1a", 0, 0, 0], ["Si", "1d", "1/3", "2/3", 0.5], ["N", "2i", "2/3", "1/3", 0.2615]]}}, "notes_on_the_results": {"notes": ["Through its 3 N, each Ti shares edges with 3 Ti, and corners with 9 Ti (Ti–N–Ti 93 to 180°). That count leaves out Sn and Si.", "The formation energy is relative to ω-Ti (lower in r²SCAN than its usual form), grey Sn, diamond Si and N₂ molecules.", "No lower state came from starting with parallel or opposed spins."]}, "run_times": {"relaxation_and_ground_state": ["The learned potential PET-MAD, first guess at the structure, which DFT may not use (8 atoms): 14 s on 4 vCPUs (AMD EPYC).", "r²SCAN single point, 10 runs (8 atoms): from 9 s (432 k-points, light settings) to 20 s (432 k-points, spin-polarised, light settings) on 4 vCPUs (Intel Xeon), summing to 2.5 min.", "r²SCAN single point, 2 runs (16 atoms, 288 k-points, spin-polarised, light settings): 17 to 20 s each on 16 vCPUs (Intel Xeon).", "r²SCAN relaxation (8 atoms, 432 k-points, 6 steps): 18 s on 4 vCPUs (Intel Xeon).", "r²SCAN relaxation (8 atoms, 1,024 k-points, 4 steps): 15 s on 16 vCPUs (Intel Xeon).", "r²SCAN single point with band energies (8 atoms, 507 k-points, bands at 174 k-points): 18 s on 4 vCPUs (Intel Xeon).", "r²SCAN single point with density of states (8 atoms, 300 k-points, 2,400-point k-mesh for the density of states): 14 s on 4 vCPUs (Intel Xeon).", "r²SCAN+SOC single point with density of states (8 atoms, 300 k-points, 2,400-point k-mesh for the density of states): 50 s on 16 vCPUs (Intel Xeon).", "Together these used 41 vCPU-minutes."]}}